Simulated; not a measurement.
{"formula": "Mo3PdPtN", "space_group": "P2_13", "property": "relaxed structure and formation energy", "method": {"name": "r²SCAN", "program": "dft", "known_error": "On alloys and other crystals with few anions or none in our tests, it missed measured formation enthalpies by 0.05 eV per atom and volumes by 1.5% on average. Its competing phases and elements may have used any of our builds. Put on one zero, their energies agreed within 0.13 meV per atom in nine of ten, but about one magnetic run in fifty ended in another state."}, "notes": ["A learned potential took the relaxation's first steps, and DFT finished it. No distortion of lower symmetry was looked for, except any that an order of spins or orbitals brings, so the crystal may be unstable against one.", "The values with spin–orbit coupling rest on a further run, with no atom moved. All the others leave it out.", "The hull is built from a list of measured and predicted phases of these elements, in the same method. Most of those were relaxed by a learned potential and then loosely by DFT, which in a few left the potential's cell as it was.", "In our tests the cohesive energies of 22 transition metals missed by 0.4 eV per atom on average, and a compound carries its elements' errors in proportion.", "The states at the Fermi level are averaged over about 0.1 eV.", "The formation energy is relative to bcc Mo, fcc Pd (ferromagnetic in r²SCAN, unlike the real metal; the moments lower that metal by about 10 meV per Pd atom), fcc Pt and N₂ molecules.", "Our list of phases has no other structure of this formula, so none was compared."], "values": {"formation_energy_eV_per_atom": -0.333, "energy_above_hull_meV_per_atom": 0, "cohesive_energy_eV_per_atom": 5.58, "band_gap_eV": 0.0, "states_at_fermi_level_per_eV_per_atom": 0.23, "unenhanced_sommerfeld_coefficient_mJ_per_K2_per_mol_of_atoms": 0.55, "density_g_per_cm3": 12.54, "volume_Å3_per_atom": 13.32, "magnetic_order": "none", "formation_energy_with_spin_orbit_eV_per_atom": -0.33, "band_gap_with_spin_orbit_eV": 0.0, "states_at_fermi_level_with_spin_orbit_per_eV_per_atom": 0.26, "dimensions_of_bonding": 3, "is_polar": false, "nearest_neighbours_Å": {"Mo–N": 2.13, "Pd–Pt": 2.58}, "neighbours": {"Mo": "2 N at 2.13 and 2.17 Å (154° apart), 3 Pd (1 at 2.73 and 2 at 2.89 Å), 3 Pt (1 at 2.76 and 2 at 2.89 Å) and 6 Mo (2 at 2.80, 2 at 2.91 and 2 at 2.92 Å)", "Pd": "3 Pt at 2.58 Å and 9 Mo (3 at 2.73 and 6 at 2.89 Å)", "Pt": "3 Pd at 2.58 Å and 9 Mo (3 at 2.76 and 6 at 2.89 Å)", "N": "6 Mo (3 at 2.13 and 3 at 2.17 Å)"}, "lowest_mixture_of_other_formulas": [{"formula": "Mo3Pd2N", "space_group": "P4_132", "share_of_atoms": 0.5, "formation_energy_eV_per_atom": -0.238, "structure_is_from": "the Materials Project"}, {"formula": "MoPt", "space_group": "Pmma", "share_of_atoms": 0.333, "formation_energy_eV_per_atom": -0.348, "structure_is_from": "the Materials Project"}, {"formula": "Mo5N6", "space_group": "P6_3/mcm", "share_of_atoms": 0.153, "formation_energy_eV_per_atom": -0.595, "structure_is_by_analogy": true}, {"formula": "Mo", "share_of_atoms": 0.014}], "energy_above_that_mixture_meV_per_atom": -7}, "structure": {"cell": {"a": 6.837}, "sites": [["Mo", "12b", 0.0464, 0.1222, 0.8023], ["Pd", "4a", 0.1923, 0.1923, 0.1923], ["Pt", "4a", 0.5589, 0.5589, 0.5589], ["N", "4a", 0.8737, 0.8737, 0.8737]], "relaxed_in": "r²SCAN", "before_relaxation": {"source": "a calculated one from the Materials Project", "space_group": "P2_13", "cell": {"a": 6.888}, "sites": [["Mo", "12b", 0.0479, 0.1244, 0.8002], ["Pd", "4a", 0.1912, 0.1912, 0.1912], ["Pt", "4a", 0.5592, 0.5592, 0.5592], ["N", "4a", 0.8758, 0.8758, 0.8758]]}}, "notes_on_the_results": {"notes": ["No lower state came from starting with parallel spins."]}, "run_times": {"relaxation_and_ground_state": ["The learned potential PET-MAD, first guess at the structure, which DFT may not use (24 atoms): 18 s on 4 vCPUs (AMD EPYC).", "r²SCAN single point, 4 runs (24 atoms): from 10 s (32 k-points, spin-polarised) to 44 s (5×5×5 k-mesh, spin-polarised, light settings) on 4 vCPUs, summing to 96 s.", "r²SCAN single point (24 atoms, 5×5×5 k-mesh, spin-polarised, light settings): 6 s on 16 vCPUs (AMD EPYC 9R45).", "r²SCAN relaxation (24 atoms, 128 k-points, 8 steps): 78 s on 4 vCPUs (Intel Xeon 6975P-C).", "r²SCAN single point with band energies (24 atoms, 128 k-points, bands at 58 k-points): 47 s on 4 vCPUs (AMD EPYC 9R45).", "r²SCAN single point with density of states (24 atoms, 54 k-points, 432-point k-mesh for the density of states): 27 s on 4 vCPUs (AMD EPYC 9R45).", "r²SCAN+SOC single point with density of states (24 atoms, 54 k-points, 432-point k-mesh for the density of states): 47 s on 16 vCPUs (AMD EPYC).", "Together these used 32 vCPU-minutes."]}}